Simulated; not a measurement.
{"formula": "Cu5AgAu2", "space_group": "Pbam", "property": "Bader charges", "method": {"name": "r²SCAN, with Bader's analysis of the density", "program": "our DFT code", "known_error": "In our tests on over 100 crystals, our DFT code's and VASP's mean charges of an element differed by 0.01 e in the median, and by about 0.3 e at most, in perchlorates, where our DFT code's match a calculation with all the electrons."}, "notes": ["A Bader charge is not an oxidation state: in a salt it's usually smaller, and in an alloy it also counts how the atoms share the space.", "Our own script averages the atoms' charges, and gives any maximum of the density on a bond between two like atoms of a non-metal or metalloid to those atoms.", "Electrons between the atoms, as in an electride, count as an atom's unless the density has a maximum there.", "The values leave out spin–orbit coupling."], "structure": {"cell": {"a": 5.348, "b": 10.667, "c": 3.858}, "sites": [["Cu", "2a", 0, 0, 0], ["Cu", "4g", 0.0258, 0.2441, 0], ["Cu", "4h", 0.2394, 0.6252, 0.5], ["Ag", "2c", 0, 0.5, 0], ["Au", "4h", 0.2288, 0.8692, 0.5]], "relaxed_in": "r²SCAN", "starting_structure": "a calculated one from the Alexandria database"}, "values": {"mean_charges_e": {"Cu": 0.21, "Ag": 0.01, "Au": -0.54}, "mean_basin_volumes_Å3": {"Cu": 11.6, "Ag": 15.3, "Au": 18.5}}, "ground_state": {"method": "r²SCAN", "program": "our DFT code", "energy_above_hull_meV_per_atom": 37, "magnetic_order": "none"}, "run_times": {"this_property": ["Our DFT code, r²SCAN single point with Bader charges (16 atoms, 420 k-points): 32 s on 16 vCPUs (Intel Xeon)."]}}